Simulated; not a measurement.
{"formula": "SrGa2Si2O8", "space_group": "C2/c", "property": "point defect", "of": {"defect": "Si on Ga's site", "site": ["Ga", "8f", 0.1301, 0.0713, 0.8804]}, "method": {"name": "DD-RSH-CAM supercell at one k-point, with the atoms held where r²SCAN left them after a search in PBEsol, and corrected for its size", "program": "VASP 6.6.1, with our DFT code for the band gap and the permittivities, and pydefect 0.10.1 for the correction"}, "notes": ["VASP then ran DD-RSH-CAM on four of the defect's structures and on the perfect cell, with the atoms held. Those are the states that were stable in r²SCAN or might become so, and the hybrid hasn't tested any other charge. The valence-band top is the perfect cell's highest level, moved by r²SCAN's step from its k-point to the true top, and the gap of 8.5 eV is DD-RSH-CAM's by our DFT code. DD-RSH-CAM's share of exact exchange falls from 100% at short range to 38% at long range, which is the inverse of the crystal's electronic permittivity, and is half way between at 0.4 Å.", "Only the nearest neighbours are listed, so longer bonds may be left out.", "In our tests on nine oxides of Zn, Cd or main-group metals, DD-RSH-CAM's gap was always wider than the measured one, by 0.7 eV on average. So this gap may be too wide, and levels may lie nearer one edge or both than is given.", "The remaining notes are on the crystal's structure and ground state.", "A real form can lie above another if it is made at high pressure or temperature. DFT can also misrank two forms, as r²SCAN puts rutile above anatase, and hcp Co above bcc.", "The gap in r²SCAN is typically 20 to 30% too narrow, by our tests."], "caution": "Some of these results are doubtful; see the notes after them.", "structure": {"cell": {"a": 13.253, "b": 13.169, "c": 8.504, "beta": 99.93}, "sites": [["Sr", "8f", 0.1842, 0.2463, 0.1993], ["Ga", "8f", 0.0799, 0.3735, 0.5242], ["Ga", "8f", 0.1301, 0.0713, 0.8804], ["Si", "8f", 0.0792, 0.1396, 0.508], ["Si", "8f", 0.1444, 0.4215, 0.9021], ["O", "8f", 0.0439, 0.1339, 0.9973], ["O", "8f", 0.059, 0.3743, 0.9977], ["O", "8f", 0.1076, 0.2503, 0.4405], ["O", "8f", 0.1189, 0.0647, 0.3795], ["O", "8f", 0.1356, 0.4568, 0.392], ["O", "8f", 0.1414, 0.1267, 0.6884], ["O", "8f", 0.1474, 0.3712, 0.729], ["O", "8f", 0.2503, 0.3751, 0.0061]], "relaxed_in": "r²SCAN", "starting_structure": "a measured one from the Crystallography Open Database"}, "values": {"host_band_gap_eV": 8.5, "stable_charges": null, "transition_levels": [{"charges": "+1/-1", "above_valence_band_eV": null, "below_conduction_band_eV": null}]}, "ground_state": {"method": "r²SCAN", "program": "our DFT code", "energy_above_hull_meV_per_atom": 19, "magnetic_order": "none"}, "notes_on_the_results": {"notes": ["Charges from +1 to −1 were calculated, in a supercell of 104 atoms whose images lie 11.8 Å apart. There, at one mean-value k-point, away from Γ, VASP relaxed 13 defect structures with PBEsol, and then, with r²SCAN, the best at each charge that the defect held. A relaxation stops, often at its first step in the second functional, once it is predicted to gain under 4 meV more in the first or 8 meV in the second, and that gain is counted. One that runs out of steps may have up to 50 meV left. The size correction (after Kumagai and Oba) uses a static permittivity of 5.7 to 10.9 by axis. Of two sites it is on the one that is lowest at a charge of +1, by 0.10 eV in PBEsol. Its other charges were started only there, and on another site its levels may differ.", "The study in r²SCAN has these doubts. At a charge of −1, but for the move of the conduction-band bottom to HSE06's, electrons are bound hardly more deeply than in the perfect crystal, if at all, and may lie on the host. So that charge isn't counted. The charge 0 misses being stable by 0.20 eV. But its electron is taken to move with the conduction-band bottom from r²SCAN to HSE06, which adds 0.37 eV, while those at −1 aren't, in much the same structure. So it may be stable, and its energy and levels aren't settled. Whether a charge more negative than 0 is stable isn't known, since that turns on an energy that this method can't give. The hybrid ran only on its structures, so a level beside a charge of −1 isn't settled here either.", "As the Fermi level rises through the gap, the defect's charge seems to go from +1 to −1. (+1/−1) isn't settled, and came out 7.20 eV above the valence-band top and 1.30 eV below the conduction-band bottom. It takes more than one electron at once (negative U), and there the charge 0 lies 0.57 eV higher.", "Counting from the valence-band top, the study from r²SCAN's energies, in HSE06's gap of 5.9 eV, has (+1/−1) at 4.96 eV. That puts (+1/−1) 0.90 eV below HSE06's conduction-band bottom. Not all of that study's levels are settled.", "At a charge of +1, it has 4 O at 1.61 to 1.64 Å, where Ga had 4 O at 1.80 to 1.85 Å. At a charge of −1, it has 4 O at 1.60 to 1.63 Å, where Ga had 4 O at 1.80 to 1.85 Å, and one Ga atom has moved 1.2 Å towards the defect's site.", "The remaining notes are on the crystal's structure and ground state.", "The crystal lies 19 meV per atom above another structure of this formula, one from the Materials Project in space group P2_1/c."], "on_the_method": {"known_error": "This sort of defect wasn't checked systematically, but donors' levels deeper than 0.1 eV were 0.4 eV from measured ones on average, and anion vacancies' 0.2 eV."}}, "run_times": {"this_property": ["Our DFT code, r²SCAN DFPT permittivity and Born charges with their ground state (52 atoms, 18 k-points, further k-points of its own for the field's response): 54 s on 16 vCPUs (AMD EPYC).", "Our DFT code, RPA@r²SCAN dielectric matrix at one q-point with its ground state (52 atoms, 1 k-point, 3,049 empty bands, 100 eV screening cutoff): 2.6 min on 16 vCPUs (AMD EPYC).", "Our DFT code, DD-RSH-CAM single point (52 atoms, 8 k-points): 4.3 min on 32 vCPUs (Intel Xeon).", "Our DFT code, r²SCAN single point (52 atoms, 18 k-points): 10 s on 16 vCPUs (AMD EPYC).", "Our DFT code, HSE06 single point (52 atoms, 8 k-points): 2.1 min on 32 vCPUs (AMD EPYC).", "Our DFT code, r²SCAN single point with band energies (52 atoms, 36 k-points, bands at 4 k-points): 16 s on 16 vCPUs (AMD EPYC).", "Our DFT code, r²SCAN DFPT Γ-point phonons, permittivity and Born charges with their ground state (52 atoms, 18 k-points, further k-points of its own for the field's response): 3.8 min on 16 vCPUs (AMD EPYC).", "pydefect, finite-size charge corrections, 20 runs: 2 to 5 s each on 4 vCPUs, summing to 59 s.", "Its runs, timed or not, include those on the perfect crystal, and the semilocal search for the defect's structures."]}}